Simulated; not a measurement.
{"formula": "Sr2Ni2Ir", "space_group": "Immm", "property": "magnetic ground state among collinear orders", "method": {"name": "r²SCAN", "program": "dft", "known_error": "On metals of V to Ni other than oxides and halides in our tests, it told rightly whether a magnet has a net moment or is an antiferromagnet in 82 of 96, made strong magnets' net moments 14% too large on average, and gave moments to 13 of 22 that have no magnetic order. Its competing phases and elements may have used any of our builds. Put on one zero, their energies agreed within 0.13 meV per atom in nine of ten, but about one magnetic run in fifty ended in another state."}, "notes": ["The moments are spins alone, and a site's is that within a sphere whose radius is about 0.4 of its atom's shortest bond.", "The values with spin–orbit coupling rest on a further run, with no atom moved and the spins started along c. All the others leave it out."], "caution": "Some of these results are doubtful; see the notes after them.", "values": {"magnetic_order": "ferromagnetic", "kind_of_order_is_decided_in_this_method": false, "net_moment_μB_per_formula_unit": 0.19, "magnetisation_T": 0.021, "site_moments_μB": {"Ni": 0.09, "Ir": 0.09}, "spin_polarisation_at_fermi_level_percent": -22, "with_spin_orbit": {"net_spin_moment_μB_per_formula_unit": 0.22}, "without_it_on_the_same_k_points": {"net_spin_moment_μB_per_formula_unit": 0.23}, "list_of_orders": [{"order": "parallel spins", "energy_meV_per_magnetic_atom": 0}, {"order": "no moments", "energy_meV_per_magnetic_atom": 0.6}]}, "structure": {"cell": {"a": 4.304, "b": 5.171, "c": 9.381}, "sites": [["Sr", "4i", 0, 0, 0.3075], ["Ni", "4g", 0, 0.2313, 0], ["Ir", "2b", 0, 0.5, 0.5]], "relaxed_in": "r²SCAN", "starting_structure": "a calculated one from the Alexandria database"}, "ground_state": {"method": "r²SCAN", "program": "dft", "energy_above_hull_meV_per_atom": 46}, "notes_on_the_results": {"notes": ["By their coarse meshes of k-points, the list's energies can be several meV off.", "The polarisation is averaged over about 0.1 eV, and is negative since it favours the minority spin.", "The magnetic order is undecided, since the lowest states are too close to rank with confidence. The values are for one of them. DFT often gives a metal weak moments that the real one lacks, so this one's may not be real.", "No state is clearly lower than this one, of those found from seven collinear starts. The list's distances and energies, per Ni or Ir atom, are from rougher runs with fewer k-points, on the structure relaxed from parallel spins. With the full k-points, and relaxed only where that promised a gain, the best other state lies 0.7 meV per Ni or Ir atom higher. One rougher run, whose opposed spins are slight within the atomic spheres, ended 0.2 meV per Ni or Ir atom below parallel spins, and isn't counted among the other states."]}}